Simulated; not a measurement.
{"formula": "LaYRh2Ga2", "space_group": "P-3m1", "property": "electric field gradients and quadrupole couplings", "method": {"name": "r²SCAN", "program": "dft", "known_error": "In our tests on 74 crystals, 83 quadrupole couplings of various elements lay typically 10% from the measured ones, and within 25% four times in five, though small ones can be far off."}, "notes": ["The gradients are for atoms at rest. Vzz is the tensor's principal value of largest size. A coupling is the size of eQVzz/h, for the isotope's tabulated quadrupole moment Q (Stone, IAEA, INDC(NDS)-0833, 2021)."], "caution": "Some of these results are doubtful; see the notes after them.", "values": {"sites": {"La": {"Vzz_1e21_V_per_m2": -12.4, "asymmetry": 0.0, "isotope": "139La", "quadrupole_coupling_size_MHz": 61.8, "highest_NQR_line_MHz": 13.2}, "Y": {"Vzz_1e21_V_per_m2": -3.66, "asymmetry": 0.0}, "Rh": {"Vzz_1e21_V_per_m2": 10.6, "asymmetry": 0.0}, "Ga": {"Vzz_1e21_V_per_m2": 14.2, "asymmetry": 0.0, "Vzz_axis": "along c", "isotope": "69Ga", "quadrupole_coupling_size_MHz": 58.9, "highest_NQR_line_MHz": 29.4}}}, "structure": {"cell": {"a": 4.348, "c": 7.675}, "sites": [["La", "1a", 0, 0, 0], ["Y", "1b", 0, 0, 0.5], ["Rh", "2d", "1/3", "2/3", 0.2758], ["Ga", "2d", "1/3", "2/3", 0.7248]], "relaxed_in": "r²SCAN", "starting_structure": "a calculated one from the Alexandria database"}, "ground_state": {"method": "r²SCAN", "program": "dft", "energy_above_hull_meV_per_atom": 54, "magnetic_order": "none"}, "notes_on_the_results": {"notes": ["By Löwdin's projections, Ga's p orbital along the axis of Vzz holds 0.63 electrons, and the two across it 0.82 each on average. These counts move charge from anions to cations, so they compare only between sites with like neighbours, and to about 0.03 electron. In our tests an imbalance of under 0.2 electron followed the gradient poorly.", "At La, Y and Rh, a coarser mesh of k-points may change the gradient by up to a quarter, or by 0.04 × 10²¹ V/m² where it is small."]}, "run_times": {"this_property": ["r²SCAN single point with electric field gradients (6 atoms, 3,600 k-points): 14 s on 16 vCPUs (AMD EPYC).", "r²SCAN single point with electric field gradients (6 atoms, 1,944 k-points): 26 s on 4 vCPUs (AMD EPYC).", "r²SCAN single point (6 atoms, 972 k-points): 23 s on 4 vCPUs (AMD EPYC).", "Together these used 7.0 vCPU-minutes."]}}